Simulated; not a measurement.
{"formula": "Fe2(SeO3)3", "space_group": "P6_3/m", "property": "refractive index and optical absorption", "method": {"name": "r²SCAN+U by independent particles, moved to HSE06's gap, without excitons, local fields, phonons or spin–orbit coupling", "program": "dft", "known_error": "We have no test on magnets, and in our tests on 54 other crystals with direct gaps over 1.2 eV, it missed the refractive index measured below the gap by 3% on average."}, "notes": ["In a magnet one shift for all transitions is crude, and those within an ion's own shell, which colour many such crystals, are missing.", "The onsets share the error of HSE06's gap. In our tests on 44 magnetic insulators of 3d metals, HSE06 missed the measured gap, mostly an edge of absorption, by 0.7 eV on average, and was usually too wide.", "Coordinates of k are in the reciprocal axes of the conventional cell.", "The remaining notes are on the crystal's structure and ground state.", "In our tests on oxides, the gap in r²SCAN with a U missed measured ones by 0.5 eV on average, and was about as often too wide as too narrow.", "r²SCAN+U can choose the wrong magnetic order, or give one to a crystal that really has none."], "structure": {"cell": {"a": 7.942, "c": 7.371}, "sites": [["Fe", "4f", "1/3", "2/3", 0.0467], ["Se", "6h", 0.3056, 0.0331, 0.25], ["O", "6h", 0.1203, 0.5221, 0.25], ["O", "12i", 0.1781, 0.7599, 0.5706]], "relaxed_in": "r²SCAN+U (U = 2.5 eV on Fe)", "starting_structure": "a measured one from the Crystallography Open Database"}, "values": {"refractive_index_at_long_wavelengths": 1.96, "electronic_permittivity": 3.86, "refractive_index_at_589_nm": 2.03, "refractive_index_at_589_nm_by_polarisation": {"across c": 1.99, "along c": 2.12}, "birefringence_at_long_wavelengths": 0.111, "birefringence_at_589_nm": 0.124, "abbe_number": 18, "onset_of_direct_absorption_at_1_per_μm_eV": 3.71, "onset_above_band_gap_eV": 0.05, "onset_of_direct_absorption_at_10_per_μm_eV": 3.83, "direct_absorption_at_589_nm_per_μm": 0, "efficiency_of_an_ideal_solar_cell_0.5_μm_thick_by_direct_absorption_percent": 0.5}, "ground_state": {"method": "r²SCAN+U", "program": "dft", "energy_above_hull_meV_per_atom": 0, "magnetic_order": "antiferromagnetic"}, "notes_on_the_results": {"notes": ["Every transition is moved up by 0.97 eV, which makes the least direct gap 3.71 eV, as in HSE06. The band gap in HSE06 is 3.66 eV, and without phonons nothing is absorbed between the two.", "The transition across r²SCAN+U's least direct gap, at a point near k = (0.34, 0.22, 0.15), is forbidden or nearly so: its Kane energy 2|p|²/m is under 0.01 eV. No transition at that point up to 3.0 eV higher has a mean Kane energy of 1 eV.", "Up to 11 eV, the mean ε₂, smoothed, has 5 peaks, of which the lowest in energy and the most prominent are 1.3 at 3.9 eV, 4.9 at 4.6 eV, 4.3 at 7.2 eV and 4.4 at 7.9 eV."]}, "run_times": {"this_property": ["HSE06 single point with band energies (28 atoms, 3×3×3 k-mesh, bands at 4 k-points, spin-polarised): 1.8 min on 16 vCPUs (AMD EPYC).", "r²SCAN+U single point with independent-particle optics, 2 runs (28 atoms, 5×5×5 k-mesh, spin-polarised): 53 s (1 k-point for the optics, 65 empty bands) and 28 min (106 empty bands) on 16 vCPUs (AMD EPYC).", "Together these used 8.3 vCPU-hours."]}}